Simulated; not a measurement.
{"formula": "HfTiMo14", "space_group": "Cmmm", "property": "Bader charges", "method": {"name": "r²SCAN, with Bader's analysis of the density", "program": "our DFT code", "known_error": "In our tests on over 100 crystals, our DFT code's and VASP's mean charges of an element differed by 0.01 e in the median, and by about 0.3 e at most, in perchlorates, where our DFT code's match a calculation with all the electrons."}, "notes": ["Sites are numbered by element in the order of the structure's list, and are given only where an element's atoms differ by 0.05 e or more.", "A Bader charge is not an oxidation state: in a salt it's usually smaller, and in an alloy it also counts how the atoms share the space.", "Our own script averages the atoms' charges, and gives any maximum of the density on a bond between two like atoms of a non-metal or metalloid to those atoms.", "Electrons between the atoms, as in an electride, count as an atom's unless the density has a maximum there.", "The values leave out spin–orbit coupling."], "structure": {"cell": {"a": 6.329, "b": 8.971, "c": 8.96}, "sites": [["Hf", "2a", 0, 0, 0], ["Ti", "2b", 0.5, 0, 0], ["Mo", "2c", 0.5, 0, 0.5], ["Mo", "2d", 0, 0, 0.5], ["Mo", "4e", 0.25, 0.25, 0], ["Mo", "4f", 0.25, 0.25, 0.5], ["Mo", "8n", 0, 0.2511, 0.2504], ["Mo", "8o", 0.2522, 0, 0.2579]], "relaxed_in": "r²SCAN", "starting_structure": "a calculated one from the Alexandria database"}, "values": {"mean_charges_e": {"Hf": 1.11, "Ti": 1.2, "Mo": -0.17}, "charges_of_unlike_sites_e": {"Mo1": 0.03, "Mo2": 0.01, "Mo3": -0.49, "Mo4": -0.01, "Mo5": -0.1, "Mo6": -0.24}, "mean_basin_volumes_Å3": {"Hf": 13.4, "Ti": 10.1, "Mo": 16.5}}, "ground_state": {"method": "r²SCAN", "program": "our DFT code", "energy_above_hull_meV_per_atom": 31, "magnetic_order": "none"}, "run_times": {"this_property": ["Our DFT code, r²SCAN single point with Bader charges (16 atoms, 864 k-points): 72 s on 16 vCPUs (Intel Xeon)."]}}